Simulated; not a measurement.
{"formula": "Y2RuRhAl", "space_group": "Imm2", "property": "orbital make-up of the electronic states", "method": {"name": "r²SCAN, with Löwdin's projections of the states", "program": "our DFT code", "known_error": "In our tests on 61 crystals, our DFT code and VASP agreed within 0.05 eV on a centre and 1 point on a share nine times in ten, but another choice of orbitals often changes a share by 10 to 60% of itself, and typically moves a centre by 0.1 eV, or by 0.3 for an early metal's d and 0.7 for a metal's p."}, "notes": ["Our DFT code projects the states on free atoms' orbitals, made orthogonal by Löwdin's method, and our own script averages over energy, so counts and shares are approximate.", "A shell's centre is the mean energy of the middle 80% of its filled states, over all its element's atoms, and its marks are the means around their 10% and 90% points. Its count includes its share of the bonds, so a formally empty shell has one too.", "Energies are from the Fermi level, and states are counted down to −12 eV, or −17 for Y 4d and Al 3p. A shell may have gaps between its marks, so its centre is a mean and needn't be a level. Weight in a distant band can pull a mark far out, and the centre too.", "Densities of states are of both spins, and are converged to about 5%, except beside narrow peaks and in dips. Those at the Fermi level are averaged over about 0.1 eV, so beside a steep edge they take in its tail.", "The rest of the states lies in shells that aren't named, such as most elements' outer s, or in no orbital, as between the atoms. Most metals' empty p shells aren't projected on, so their neighbours' counts and shares take in part of that weight.", "The d shell of Y is wide enough to take in part of the neighbours' states, so its weight in the filled states and at the Fermi level can be too high."], "values": {"filled_shells": {"Y 4d": {"electrons_per_atom": 1.9, "centre_eV": -2.26, "lower_mark_eV": -4.4, "upper_mark_eV": -0.5}, "Ru 4d": {"electrons_per_atom": 7.6, "centre_eV": -1.89, "lower_mark_eV": -3.4, "upper_mark_eV": -0.7}, "Rh 4d": {"electrons_per_atom": 8.5, "centre_eV": -2.51, "lower_mark_eV": -3.6, "upper_mark_eV": -1.2}, "Al 3p": {"electrons_per_atom": 2.0, "centre_eV": -2.93, "lower_mark_eV": -4.2, "upper_mark_eV": -0.7}}, "states_at_the_fermi_level_per_eV_per_atom": 0.51, "mean_states_per_eV_per_atom_in_ranges_from_the_fermi_level": {"−1.5 to 0 eV": 0.8, "−0.3 to 0 eV": 0.54, "0 to 0.3 eV": 0.45, "0 to 1.5 eV": 0.69}, "shares_at_the_fermi_level_percent": {"Y 4d": 36, "Ru 4d": 22, "Al 3p": 14, "Rh 4d": 11, "the rest": 17}, "states_at_the_fermi_level_per_eV_per_atom_of_its_element": {"Y 4d": 0.45, "Ru 4d": 0.55, "Rh 4d": 0.28, "Al 3p": 0.36}}, "structure": {"cell": {"a": 3.997, "b": 8.487, "c": 5.902}, "sites": [["Y", "4d", 0, 0.2994, 0], ["Ru", "2a", 0, 0, 0.2628], ["Rh", "2a", 0, 0, 0.7447], ["Al", "2b", 0, 0.5, 0.5076]], "relaxed_in": "r²SCAN", "starting_structure": "a calculated one from the Open Quantum Materials Database"}, "ground_state": {"method": "r²SCAN", "program": "our DFT code", "energy_above_hull_meV_per_atom": 0, "magnetic_order": "none"}, "notes_on_the_results": {"notes": ["Within 1.5 eV of the Fermi level the density of states, per eV and atom and averaged over about 0.1 eV, is highest (1.54) at the lower end of that range. Within 1.5 eV of the Fermi level it is lowest (0.43) at +0.20 eV."]}, "run_times": {"this_property": ["Our DFT code, r²SCAN single point with density of states (5 atoms, 11×11×11 k-mesh, 20×20×20 k-mesh for the density of states): 57 s on 16 vCPUs (AMD EPYC)."]}}